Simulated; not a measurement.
{"formula": "GaBi", "space_group": "P-1", "property": "band gap", "method": {"name": "HSE06, without phonons or spin–orbit coupling, but for the values that name the coupling", "program": "dft", "known_error": "In our tests HSE06 closed several narrow gaps, of up to 0.3 eV, and an optical one of 0.75 eV. A zero can also be false where the real crystal has a lower symmetry."}, "caution": "The crystal's structure or ground state is in some doubt; see the notes after the results.", "structure": {"cell": {"a": 3.476, "b": 4.819, "c": 6.88, "alpha": 84.41, "beta": 80.92, "gamma": 75.95}, "sites": [["Ga", "2i", 0.1372, 0.2222, 0.124], ["Bi", "2i", 0.2556, 0.2364, 0.7005]], "relaxed_in": "r²SCAN+rVV10", "starting_structure": "a calculated one from the Alexandria database"}, "values": {"band_gap_eV": 0.0, "band_gap_with_spin_orbit_eV": 0.0}, "ground_state": {"method": "r²SCAN+rVV10", "program": "dft", "energy_above_hull_meV_per_atom": 165, "band_gap_eV": 0.0, "band_gap_with_spin_orbit_eV": 0.0, "magnetic_order": "none"}, "notes_on_the_results": {"notes": ["When HSE06 is made self-consistent with spin–orbit coupling, there is still no gap.", "The remaining notes are on the crystal's structure and ground state.", "Started from a learned potential's guess instead, DFT relaxes the crystal into another form, with space group C2/m and 28.74 Å³ per atom, which is 87 meV per atom lower.", "Another structure of this formula, one from the Materials Project in space group F-43m, lies 161 meV per atom below the crystal."]}, "run_times": {"this_property": ["HSE06 single point with band energies (4 atoms, 144 k-points, bands at 12 k-points): 38 s on 16 vCPUs (Intel Xeon).", "r²SCAN+SOC single point with band energies (4 atoms, 280 k-points, with a search for the band edges over many further k-points): 19 s on 16 vCPUs (Intel Xeon).", "HSE06+SOC single point with band energies (4 atoms, 144 k-points, bands at 4 k-points): 53 s on 16 vCPUs (AMD EPYC).", "r²SCAN single point (4 atoms, 100 k-points): 9 s on 4 vCPUs (Intel Xeon).", "r²SCAN single point (4 atoms, 2,090 k-points): 30 s on 16 vCPUs (Intel Xeon).", "r²SCAN single point with band energies (4 atoms, 440 k-points, bands at 1,037 k-points): 19 s on 16 vCPUs (Intel Xeon).", "Together these used 43 vCPU-minutes."]}}